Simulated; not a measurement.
{"formula": "FePt2", "space_group": "Cmcm", "property": "Bader charges", "method": {"name": "r²SCAN, with Bader's analysis of the density", "program": "our DFT code", "known_error": "In our tests on over 100 crystals, our DFT code's and VASP's mean charges of an element differed by 0.01 e in the median, and by about 0.3 e at most, in perchlorates, where our DFT code's match a calculation with all the electrons."}, "notes": ["Sites are numbered by element in the order of the structure's list, and are given only where an element's atoms differ by 0.05 e or more.", "A Bader charge is not an oxidation state: in a salt it's usually smaller, and in an alloy it also counts how the atoms share the space.", "Our own script averages the atoms' charges, and gives any maximum of the density on a bond between two like atoms of a non-metal or metalloid to those atoms.", "Electrons between the atoms, as in an electride, count as an atom's unless the density has a maximum there.", "The values leave out spin–orbit coupling.", "The remaining notes are on the crystal's structure and ground state.", "r²SCAN puts the magnetic metals Cr, Fe and Co too low in energy beside many of their compounds, so one that has been made can seem unstable, most of all where that element is among its competing phases.", "r²SCAN can give a metal moments that are too large, or that the real one lacks, and can choose the wrong order."], "caution": "The crystal's structure or ground state is in some doubt; see the notes after the results.", "values": {"mean_charges_e": {"Fe": 0.9, "Pt": -0.45}, "charges_of_unlike_sites_e": {"Pt1": -0.52, "Pt2": -0.38}, "mean_basin_volumes_Å3": {"Fe": 9.9, "Pt": 16.7}}, "structure": {"cell": {"a": 3.81, "b": 11.589, "c": 3.928}, "sites": [["Fe", "4c", 0, 0.0856, 0.25], ["Pt", "4c", 0, 0.4216, 0.25], ["Pt", "4c", 0, 0.746, 0.25]], "relaxed_in": "r²SCAN", "starting_structure": "a calculated one from the Alexandria database"}, "ground_state": {"method": "r²SCAN", "program": "our DFT code", "energy_above_hull_meV_per_atom": 16, "magnetic_order": "ferromagnetic"}, "notes_on_the_results": {"notes": ["The remaining notes are on the crystal's structure and ground state.", "Another structure of this formula, one from Alexandria in space group I4/mmm, lies 13 meV per atom below the crystal."]}, "run_times": {"this_property": ["Our DFT code, r²SCAN single point with Bader charges (6 atoms, 972 k-points, spin-polarised): 86 s on 4 vCPUs (AMD EPYC)."]}}